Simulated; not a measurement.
{"formula": "Na4BiH", "space_group": "C2/m", "property": "refractive index and optical absorption", "method": {"name": "r²SCAN with spin–orbit coupling, by independent particles, with the shift that would give HSE06's gap without the coupling, and without excitons, local fields or phonons", "program": "dft", "known_error": "In our tests it missed 15 measured gaps of compounds of Tl, Pb or Bi by 0.4 eV on average, mostly too low, and eight refractive indices were 4% too high."}, "notes": ["Each transition is smeared by 0.1 eV, which limits how well an onset is placed.", "The remaining notes are on the crystal's structure and ground state.", "Without spin–orbit coupling, the gap in r²SCAN+rVV10 of a compound of Pb, Bi or Po can be far wider than the real one, as it is in PbTe and Bi₂Te₃.", "With spin–orbit coupling a gap in r²SCAN+rVV10 is usually too narrow, so it needn't be nearer the real one than the gap without."], "structure": {"cell": {"a": 16.248, "b": 6.778, "c": 5.575, "beta": 101.96}, "sites": [["Na", "4g", 0, 0.2461, 0], ["Na", "4i", 0.1895, 0, 0.1596], ["Na", "8j", 0.1433, 0.2469, 0.6659], ["Bi", "4i", 0.3302, 0, 0.7969], ["H", "4i", 0.0694, 0, 0.8183]], "relaxed_in": "r²SCAN+rVV10", "starting_structure": "a calculated one from the Alexandria database"}, "values": {"refractive_index_at_long_wavelengths": 2.87, "electronic_permittivity": 8.22, "refractive_index_at_589_nm": 2.87, "refractive_index_at_589_nm_by_polarisation": {"along b": 2.86, "at 40° from a": 2.86, "at 28° from c": 2.89}, "birefringence_at_long_wavelengths": 0.154, "birefringence_at_589_nm": 0.036, "abbe_number": null, "onset_of_direct_absorption_at_1_per_μm_eV": 1.1, "onset_above_band_gap_eV": 0.17, "onset_of_direct_absorption_at_10_per_μm_eV": 1.41, "direct_absorption_at_589_nm_per_μm": 27, "efficiency_of_an_ideal_solar_cell_0.5_μm_thick_by_direct_absorption_percent": 25.9}, "ground_state": {"method": "r²SCAN+rVV10", "program": "dft", "energy_above_hull_meV_per_atom": 64, "magnetic_order": "none"}, "notes_on_the_results": {"notes": ["Every transition is moved up by 0.03 eV, which without the coupling would make the least direct gap 1.42 eV, as in HSE06. The coupling narrows r²SCAN's least direct gap by 0.32 eV, to 1.07 eV, which the shift makes 1.10 eV. It narrows r²SCAN's band gap by 0.30 eV, and the same change turns the 1.24 eV in HSE06 into 0.93 eV.", "Some polarisation reaches 1 per μm at 1.10 eV, and at 1.21 eV all of them do, a spread of 0.10 eV. The first polarisation lies at 5° from c and the last along b, 90° apart.", "Up to 8 eV, the mean ε₂, smoothed by 0.1 eV, has a peak of 8.8 at 2.5 eV.", "Light of 589 nm lies above the direct gap, so the index there is the real part of a complex one, which we haven't tested and which can change fast with the wavelength. The mean index doesn't rise from 656 nm to 486, where it is 3.14 and 2.71, so it has no Abbe number.", "Sunlight (AM1.5G) offers 51.7 mA/cm² above the band gap of 0.93 eV, of which a film 500 nm thick on a mirror, with no reflection at its front, absorbs 43.9 by direct transitions. With only the radiative loss of a perfect absorber with that gap, a film's efficiency would be 25.9%.", "Without the coupling, by the same functional and shift, absorption would reach 1 per μm at 1.42 eV, which is 0.18 eV above its band gap of 1.24 eV; the spread between polarisations would be 0.15 eV; at 589 nm the absorption would be 31 per μm and the index 3.46; a film's efficiency would be 27.4%."]}, "run_times": {"this_property": ["r²SCAN single point, 2 runs (12 atoms): 5 s (32 k-points) and 11 s (147 k-points) on 4 vCPUs (AMD EPYC).", "r²SCAN single point with band energies (12 atoms, 32 k-points, bands at 77 k-points): 3 s on 16 vCPUs (AMD EPYC).", "r²SCAN single point with band energies, 4 runs (12 atoms, 32 k-points): from 6 s (bands at 15 k-points) to 7 s (bands at 25 k-points) on 4 vCPUs (AMD EPYC), summing to 25 s.", "HSE06 single point with band energies (12 atoms, 60 k-points, bands at 5 k-points): 12 s on 16 vCPUs (AMD EPYC).", "r²SCAN+SOC single point with band energies (12 atoms, 32 k-points, with a search for the band edges over many further k-points): 7 s on 16 vCPUs (AMD EPYC).", "r²SCAN+SOC single point with independent-particle optics (12 atoms, 147 k-points, 1,176-point k-mesh for the optics, 214 bands): 7.8 min on 16 vCPUs (Intel Xeon).", "r²SCAN single point with independent-particle optics (12 atoms, 147 k-points, 1,176-point k-mesh for the optics, 107 bands): 64 s on 16 vCPUs (Intel Xeon).", "r²SCAN single point with independent-particle optics (12 atoms, 60 k-points, 107 bands, k·p interpolation between the k-points): 35 s on 4 vCPUs (AMD EPYC).", "Together these used 2.6 vCPU-hours."]}}